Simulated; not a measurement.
{"formula": "Ca5Bi3F", "space_group": "I4/mcm", "property": "point defect", "of": {"defect": "Te on Bi's site", "site": ["Bi", "8h", 0.3429, 0.8429, 0]}, "method": {"name": "HSE06 supercell at one k-point, with the atoms held where r²SCAN+rVV10 left them after a search in PBEsol, and corrected for its size", "program": "VASP 6.6.1, with our DFT code for the band gap and the permittivities, and pydefect 0.10.1 for the correction"}, "notes": ["Charges from +1 to −1 were calculated, in a supercell of 72 atoms whose images lie 12.2 Å apart. There, at one mean-value k-point, away from Γ, VASP relaxed eleven defect structures with PBEsol, and then, with r²SCAN+rVV10, the best at each charge that the defect held. A relaxation stops, often at its first step in the second functional, once it is predicted to gain under 4 meV more in the first or 8 meV in the second, and that gain is counted. One that runs out of steps may have up to 50 meV left. The size correction (after Kumagai and Oba) uses a static permittivity of 18 to 25 by axis, from our DFT code's perturbation theory with r²SCAN. That functional gives this crystal a direct gap of only 0.48 eV, so the permittivity is a rough one, from a coarse k-mesh that avoids the points of high symmetry. Of two sites it is on the one that is lowest at a charge of +1, by 0.48 eV in PBEsol. Its other charges were started only there, and on another site its levels may differ.", "Only the nearest neighbours are listed, so longer bonds may be left out.", "A shallow level's depth isn't the hybrid's own, since the model takes its mass and permittivity from the study in r²SCAN.", "The remaining notes are on the crystal's structure and ground state.", "Without spin–orbit coupling, the gap in r²SCAN+rVV10 of a compound of Pb, Bi or Po can be far wider than the real one, as it is in PbTe and Bi₂Te₃.", "With spin–orbit coupling a gap in r²SCAN+rVV10 is usually too narrow, so it needn't be nearer the real one than the gap without."], "caution": "Some of these results are doubtful; see the notes after them.", "structure": {"cell": {"a": 8.601, "c": 13.937}, "sites": [["Ca", "4c", 0, 0, 0], ["Ca", "16l", 0.1466, 0.6466, 0.1421], ["Bi", "4a", 0, 0, 0.25], ["Bi", "8h", 0.3429, 0.8429, 0], ["F", "4b", 0, 0.5, 0.25]], "relaxed_in": "r²SCAN+rVV10", "starting_structure": "a guess, made by putting other elements into another crystal's structure, and relaxing or resizing it with learned potentials"}, "values": {"host_band_gap_eV": 0.42, "stable_charges": [1, 0], "transition_levels": [{"charges": "+1/0", "above_valence_band_eV": 0.42, "below_conduction_band_eV": 0.0, "kind": "shallow donor"}]}, "ground_state": {"method": "r²SCAN+rVV10", "program": "our DFT code", "energy_above_hull_meV_per_atom": 0, "magnetic_order": "none"}, "notes_on_the_results": {"notes": ["VASP then ran HSE06 on two of the defect's structures and on the perfect cell, with the atoms held. Those are the states that were stable in r²SCAN or might become so, and the hybrid hasn't tested any other charge. The valence-band top is the perfect cell's highest level, moved by r²SCAN's step from its k-point to the true top, and the gap of 0.4 eV is HSE06's by our DFT code. Spin–orbit coupling is left out, and may narrow that gap by up to about 1 eV.", "As the Fermi level rises through the gap, the defect's charge goes from +1 to 0. (+1/0) is shallow: no deeper state of its electron was found, and a hydrogen-like model with a calculated band mass of 0.18 free-electron masses binds it by under 0.01 eV. No negative state was found to be stable in the gap.", "Counting from the valence-band top, the study from r²SCAN+rVV10's energies, in the same gap, has (+1/0) shallow, under 0.01 eV from the conduction-band bottom by a hydrogen-like model.", "At a charge of +1, it has 8 Ca at 3.12 to 3.36 Å and 1 Bi at 3.79 Å, where Bi had 8 Ca at 3.10 to 3.28 Å and 1 Bi at 3.82 Å.", "At a charge of −1 the extra electrons spread widely from each of the search's usual starting structures that settled in PBEsol, whose conduction band lies too low. So four distorted starting structures were relaxed again at a k-point where that band lies 0.44 eV higher. None gave a settled structure with those electrons localised in the gap. A DX centre isn't ruled out."], "on_the_method": {"known_error": "Twenty donors' levels were 0.13 eV from measured ones on average, but the eight deeper than 0.1 eV were 0.3 off and the worst 1.2."}}, "run_times": {"this_property": ["Our DFT code, r²SCAN single point, 2 runs (18 atoms): 12 s (16 k-points) and 19 s (75 k-points) on 4 vCPUs (AMD EPYC).", "Our DFT code, r²SCAN single point with band energies (18 atoms, 75 k-points, bands at 49 k-points): 19 s on 16 vCPUs (AMD EPYC).", "Our DFT code, r²SCAN single point with band energies (18 atoms, 75 k-points, bands at 3 k-points): 18 s on 4 vCPUs (AMD EPYC).", "Our DFT code, HSE06 single point with band energies (18 atoms, 32 k-points, bands at 1 k-point): 2.6 min on 16 vCPUs (AMD EPYC).", "Our DFT code, r²SCAN single point with band energies (18 atoms, 75 k-points, bands at 4 k-points): 16 s on 4 vCPUs (AMD EPYC).", "Our DFT code, r²SCAN DFPT permittivity and Born charges with their ground state (18 atoms, 16 k-points): 2.9 min on 16 vCPUs (AMD EPYC).", "Our DFT code, r²SCAN DFPT Γ-point phonons with their ground state (18 atoms, 16 k-points): 18 min on 16 vCPUs (AMD EPYC).", "pydefect, finite-size charge corrections, 11 runs: 2 to 3 s each on 4 vCPUs, summing to 27 s.", "Its runs, timed or not, include those on the perfect crystal, and the semilocal search for the defect's structures."]}}